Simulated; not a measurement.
{"formula": "Cs2SrHg2I6", "space_group": "C2/m", "property": "Bader charges", "method": {"name": "r²SCAN+rVV10, with Bader's analysis of the density", "program": "our DFT code", "known_error": "In our tests on over 100 crystals, our DFT code's and VASP's mean charges of an element differed by 0.01 e in the median, and by about 0.3 e at most, in perchlorates, where our DFT code's match a calculation with all the electrons."}, "notes": ["Sites are numbered by element in the order of the structure's list, and are given only where an element's atoms differ by 0.05 e or more.", "A Bader charge is not an oxidation state: in a salt it's usually smaller, and in an alloy it also counts how the atoms share the space.", "Our own script averages the atoms' charges, and gives any maximum of the density on a bond between two like atoms of a non-metal or metalloid to those atoms.", "The values leave out spin–orbit coupling.", "The remaining notes are on the crystal's structure and ground state.", "The gap of a halide in r²SCAN+rVV10 is typically 25 to 35% too narrow, by our tests."], "values": {"mean_charges_e": {"Cs": 0.84, "Sr": 1.55, "Hg": 0.23, "I": -0.62}, "charges_of_unlike_sites_e": {"I1": -0.58, "I2": -0.63}, "mean_basin_volumes_Å3": {"Cs": 41.8, "Sr": 21.3, "Hg": 29.6, "I": 55.3}}, "structure": {"cell": {"a": 13.719, "b": 8.753, "c": 9.411, "beta": 115.71}, "sites": [["Cs", "4i", 0.208, 0, 0.6893], ["Sr", "2a", 0, 0, 0], ["Hg", "4i", 0.4609, 0, 0.105], ["I", "4i", 0.262, 0, 0.1364], ["I", "8j", 0.0526, 0.2277, 0.309]], "relaxed_in": "r²SCAN+rVV10", "starting_structure": "a calculated one from the Alexandria database"}, "ground_state": {"method": "r²SCAN+rVV10", "program": "our DFT code", "energy_above_hull_meV_per_atom": 71, "magnetic_order": "none"}, "notes_on_the_results": {"notes": ["The basins leave out 3% of the cell, where the density is under 0.001 electrons per bohr³."]}, "run_times": {"this_property": ["Our DFT code, r²SCAN+rVV10 single point with Bader charges (11 atoms, 72 k-points): 10 s on 16 vCPUs (AMD EPYC)."]}}